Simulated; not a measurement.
{"film": "Ir", "face": "Ir(111)", "precursor": "Ir(C2H4)2Cp", "co_reactants": ["HCOOH"], "abbreviations": {"CpH": "cyclopentadiene, C5H6", "Cp": "cyclopentadienyl, C5H5"}, "about": "A calculated cycle of thermal atomic layer deposition (ALD), in growth on one face of the film itself, so it says nothing of nucleation on another material. Its values are calculated, and use a measurement only where they say so. The precursor and the process may never have been tried, and volatility wasn't calculated. * marks an adsorbed species, (g) a gas and (s) a solid. Formulas show which atoms are joined, and no multiple bonds.", "caveat": "In rev-vdW-DF2's tests of this slab with Cl, CO and an adatom, a finer k-mesh than the energies' moved an energy of adsorption by up to 0.02 eV (1.0%), a wider cell (where the site was the same) by 0.05 eV (2.3%), and more held layers by 0.06 eV (2.9%), where the percentages are of those energies' mean size.", "series": ["Thermal ALD on Ir(111) with HCOOH, in which the metal's precursor changes", "Thermal ALD on Ir(111) from Ir(C2H4)2Cp, in which the co-reactant changes", "Thermal ALD from Ir(C2H4)2Cp and HCOOH, in which the film or its face changes"], "conditions": "Ir(C2H4)2Cp at 10 Pa for 2 s, then HCOOH at 100 Pa for 10 s, each followed by 5 s in vacuum.", "method": {"slab": "The slab was cut from the crystal at rev-vdW-DF2's lattice (a = 3.859 Å), and is 11.1 Å thick, with its lowest 67% of atoms held.", "dft": "Plane-wave PAW DFT in our DFT code. Each adsorbed fragment and each step was calculated alone on a slab about 11 to 14 Å wide. Learned potentials proposed poses and paths, and rev-vdW-DF2 gave the structures and the adsorbates' harmonic vibrations. r²SCAN+rVV10, optB88-vdW and RPBE are single points on those. optB88-vdW is close kin to rev-vdW-DF2, so their agreement shows little. RPBE has no dispersion, and can leave a molecule unbound on those structures, which acts as a false barrier to its landing, so its kinetics means little for bulky precursors.", "network": "The steps were listed by rule: the loss of each ligand, the scissions of small fragments, chosen transfers of H and of ligands, and the ways to volatile products. A step outside that list may be faster. A metal complex or silane that any of our cycles doses is taken only in the pose in which it lands, even where a step makes it on the face. Some have a form that is lower by 0.2 to about 2 eV, so such a step can be far too slow. A larger ligand breaks down only by the one or two routes that a rough search with the learned potential PET-MAD found easiest, and takes H in one order. That choice matters: for one Ru precursor, adding other cycles' carbon fragments cut the growth 7 to 600 times, and the precursor's own deposition thousands of times.", "rates": "Harmonic transition-state theory, on the adsorbates' own modes less a saddle's lowest, with those under 50 cm⁻¹ raised to that, and ideal gases with their full entropy. There's no tunnelling, and equivalent paths count once. Diffusion and a molecule's landing in its adsorbed state are assumed to have no barrier. An atom joins or leaves a solid, with no barrier, as a bare adatom. On a flat face a lone one usually lies well above the solid, so the last ligand may leave more easily at a real step or island. A metal atom can also do so with one of the face's O, as at a kink, and in a further run with one halogen. Either can give etching, which may or may not be real. Where DFT's layers of a compound film's own elements, or of Al or Zn, gather into islands, atoms also pass straight between those and the solids, which can speed etching as well as growth, though a step's values are a lone adatom's. Other atoms first have to leave theirs.", "simulation": "Our own mean-field rate equations, with 15 sites a nm² and nothing fitted to measurements, ran from the clean face for up to 100 cycles. Residues can go on building up for thousands, so even a growth that isn't marked as still changing may later fall, or stop. By-products never return, one with a metal, Si or B but no C or H leaves no faster than its vapour pressure in that functional allows (where it isn't also a reactant, and the calculated solids and 100 Pa of O2 can make it up; RPBE's is often many powers of ten above the others', and can give false etching), and the face keeps its structure. In a cycle, residues stay on top and block the face, and a solid that their chemical potentials favour is only noted. The precursor was also run by itself, on the steps that all its cycles on this face share, and once more with its metal's carbides, nitrides, oxides and phosphides free to grow and one atomic layer of the film within reach. Any carbon of its own can also become graphite, with no barrier, in a third such run, and in no other. In those three its own O, and its N except on a nitride, are crowded as its other fragments are. No other solid has a surface of its own, so the model can miss the growth of an oxide that ends a real window. The cycles ended sooner only where they repeated exactly, or were very slow to integrate. Any others are marked as still changing if their deposit varied by over 5% plus 0.005 atoms a nm² in the last 30, unless they swing. A swing's mean can depend on the time steps. Bare foreign adatoms that are under 1e-20 a site name no solid, unless the face also holds islands of them, or bare carbon chains.", "crowding": "A fragment's binding weakens as in DFT's layers of it, or of one with the same two or more atoms other than H, and steeply beyond the densest, which a small cell can make too sharp for a large ligand. Any other, and NH3, is raised by the layer's spreading pressure times its van der Waals footprint, and if it's volatile by at most its binding. Any attraction in DFT's layers is left out, unless single atoms gather into islands. A gas with a calculated vapour pressure counts as volatile above 1e-4 Pa, a sharp switch that can itself start or stop the growth. Only this cycle's own layers lend their curves, so another cycle on this face may crowd the same fragment differently. A molecule that may lie on top of the layer takes almost no room, so one that evaporates slowly can pile up past a layer. A metal complex's saddle is raised as its reactants are, and any other by the mean of its two sides. There are no hydrogen bonds between unlike species, so NH3 and H2O are hindered too much. In 5678 of our rev-vdW-DF2 calculations of a fragment or a saddle in a layer of another, made after this rule was chosen, the mean rise was 0.52 eV, and 0.80 eV by this rule, whose mean error was 0.50 eV (77% of the rises' mean size). 40% of those layers were of O, CO, Cl or F, and 75% on pure metals. A full layer can jam, since a step's products need their whole size in it, which can give a false lack of growth. Growth can be very sensitive to those sizes: making one residue 7% smaller cut one cycle's a hundredfold, and giving fragments that differ only in H their own sizes, in place of one, moved some onsets by over 200 K, in several functionals alike. The model also assumes that H crowds only H, that bare metal atoms crowd only each other, that a co-reactant's own O, N, halogen, Si, B, Al or Zn species crowd only each other (but for O beside a halide or oxide precursor), and that all the rest crowd each other. In DFT's layers those groups do crowd each other. The assumption stands in for a real layer's defects and for reactions on top of it, so the groups' amounts can add up to more than a real face holds. One further run has a single group. Where a layer was calculated in two cells, and its lone fragment binds more strongly in the wider one than in the narrower, that gain is left out, as is any smaller repulsion."}, "checks_against_measurements": ["This model missed our pass mark against published processes (70% of each outcome right, and temperatures within 50 K, better than guessing their median and 75% in order). So did an earlier version, whose cases guided its changes. It ran at its own doses, on flat faces, and is fitted to no case, but wasn't built blind to any. Growth counted, self-limited or not, at any temperature that the paper tried, unless one foreign solid stayed favoured. The figures are rev-vdW-DF2's. Its new cases are too few for a pass. Of 6 processes that grew the metal, it grew it in 3, but all of those are just old cases with one more dose. In 6 that grew an oxide or a nitride, it grew no metal, but nothing else either. For 7 precursors, its temperatures of decomposition were a mean 219 K from the published ones (42% of the absolute temperature; +162 K with its sign), or 120 K (23%; +40 K) if their carbon can become graphite, against 85 K for guessing their median. Many of the published ones are only upper bounds, and one is disputed. On the old cases, which are no test of the changes, it grew the metal in 19 of the 24 that did (RPBE in 4, and rev-vdW-DF2 in 2 if every adsorbate crowds every other), and wrongly in 3 of the 11 that didn't. It was off by 78 K (16%; +58 K) in 18 lowest reported temperatures of growth, against 47 K for guessing, and by 267 K (50%; +255 K) in 8 of decomposition, or 126 K (24%; +37 K) with graphite, against 86 K. Temperatures outside 50 to 650 °C count as those ends, and without graphite 9 of the 15 precursors didn't decompose below 650 °C. Most of the processes that grew the metal burn the ligands of Ru, Rh or Ir, and none confirms the model's growth from a chloride, or of a silicide or an aluminide.", "Against the tabulated enthalpies of 26 whole reactions of 12 precursors (halides, carbonyls and RuO₄), for each molecule of precursor, the mean absolute error was 1.57 eV (47% of the mean size) in rev-vdW-DF2, 1.59 (47%) in r²SCAN+rVV10, 1.94 (57%) in optB88-vdW and 1.76 (52%) in RPBE. Every one was too far uphill in every method, so the methods' spread doesn't show this error. VASP repeated three of them in all but RPBE, and was a further 0.05 to 0.36 eV uphill (2% to 13% of the error). In rev-vdW-DF2, 93 differences between them of over 0.3 eV (5.1 on average) were 15% off, and 95% had the right sign. So rev-vdW-DF2 missed our pass mark (0.5 eV and 15%). For 3 that burn two precursors' ligands, the mean absolute error was 5.53 eV (8.9% of the mean size) in rev-vdW-DF2, 4.46 (7.1%) in r²SCAN+rVV10, 5.67 (9.1%) in optB88-vdW and 4.88 (7.8%) in RPBE. So rev-vdW-DF2 missed our pass mark (the same).", "Against 15 barriers of small molecules on Ru, Rh, Ir and NiAl, derived from measurements (three are those of functionals that match molecular beams, one of them RPBE), the mean absolute error was 0.41 eV (46% of the mean size) in rev-vdW-DF2, 0.50 (55%) in r²SCAN+rVV10, 0.35 (39%) in optB88-vdW and 0.16 (18%) in RPBE. On average rev-vdW-DF2 put the 7 from the gas 0.56 eV (77%) too low, the 5 splittings on the surface 0.29 eV (31%) too low and the 3 recombinations 0.28 eV (22%) too high. In rev-vdW-DF2, 29 differences between them of over 0.2 eV (0.87 on average) were 58% off, and 86% had the right sign. So rev-vdW-DF2 missed our pass mark (0.2 eV and 25%, with differences under 50% off and 85% right in sign). RPBE met it. Trends between faces are barely tested. No measured case had a halogen, a precursor or a large ligand, or was on Mo or a silicide.", "Against 9 binding energies of H, O and small molecules on Ru, Rh and Ir, derived from measurements, the mean absolute error was 0.33 eV (29% of the mean size) in rev-vdW-DF2, 0.49 (43%) in r²SCAN+rVV10, 0.33 (29%) in optB88-vdW and 0.29 (25%) in RPBE. In rev-vdW-DF2, all of them were too strong. RPBE's error is mostly that of NH₃ and two alkanes, which it binds too weakly or not at all. In rev-vdW-DF2, 7 differences between them of over 0.2 eV (0.61 on average) were 25% off, and 100% had the right sign. So rev-vdW-DF2 missed our pass mark (0.2 eV and 25%, with differences under 50% off and 85% right in sign). Trends between faces are barely tested. No measured case had a halogen, a precursor or a large ligand, or was on Mo or a compound."], "this_network": {"fragments": 68, "steps": {"with a saddle": 98, "with no saddle on their lowest proposed path": 1, "with an estimated top": 4}, "layers": 14}, "how_steps_are_given": "Each functional's list is the reaction energy and the barrier (electronic, in eV), and log10 of the rate constant per second at 200, 300 and 400 °C. All are for the bare face, and count from reactants that lie apart, so crowding changes them. A rate is the constant times each reactant's coverage, and a landing's is for one site at its dose's pressure. The bonds and the prefactor are rev-vdW-DF2's, and the prefactor goes with the electronic barrier at 300 °C. The lists of fastest steps rank only scissions, chosen transfers and desorption, and not additions or most other reverse steps, which may be faster.", "cycle": {"simulation": "rev-vdW-DF2's at 400 °C", "outcome": "self-limited growth, with solid C favoured", "its last cycle's balance for each Ir atom, to two figures, without traces but with side reactions, which an endless supply of gas can make huge": "Ir(C2H4)2Cp(g) + 210000 HCOOH(g) → Ir(s) + 0.39 C2H4(g) + 210000 CO2(g) + 2100 CO(g) + 210000 H2(g) + 2100 H2O(g)", "route": "One closed route along that cycle's net flows, for one unit of Ir. Others run beside it, so its net reaction needn't be the balance.", "net": {"reaction": "Ir(C2H4)2Cp(g) + 9 HCOOH(g) → Ir(s) + 18 CO(g) + 31/2 H2(g)", "electronic energy, and free energy at 200, 300 and 400 °C with each gas at 1 bar, in eV": {"rev-vdW-DF2": [21.03, 1.66, -1.56, -4.8], "r²SCAN+rVV10": [23.05, 3.68, 0.46, -2.78], "optB88-vdW": [19.47, 0.1, -3.12, -6.36], "RPBE": [18.02, -1.35, -4.57, -7.81]}, "agreement": "The functionals disagree on the sign at 300 °C, where they differ by up to 5.03 eV, or 207% of its mean size.", "by_other_methods": {"about": "Enthalpy at 298 K, partly from measurement. The gases and the solid's free atoms are in each method, in Gaussians, with rev-vdW-DF2's vibrations. The atoms condense by their elements' measured enthalpies of sublimation (CRC Handbook, 2000), and a compound forms from its elements in rev-vdW-DF2. It has no spin–orbit coupling, whose lowering of a heavy atom would put deposition further downhill. No rate or simulation uses it. Against the tabulated enthalpies of 12 reductions of gaseous halides and oxides by H₂, the mean absolute error was 0.46 eV (20% of the mean size) in ωB97M-V, 0.55 (23%) in ωB97M(2) and 0.35 (15%) in CCSD(T). So ωB97M-V missed our pass mark (0.5 eV and 15%). On the 26 reactions by which the slabs' methods were checked, the mean absolute error was 0.72 eV (21% of the mean size) in ωB97M-V, 0.85 (25%) in ωB97M(2) and 0.32 (9.4%) in CCSD(T). On the 3 that burn ligands, the mean absolute error was 1.68 eV (2.7% of the mean size) in ωB97M-V, 1.68 (2.7%) in ωB97M(2) and 0.32 (2.1%) in CCSD(T) (on the 1 that gave a value). No scored case had Rh or Ir.", "enthalpy_at_25_°C_eV": {"CCSD(T)": 12.05, "ωB97M-V": 13.22, "ωB97M(2)": 13.31}}}, "doses": [{"dose": "Ir(C2H4)2Cp", "sum": "Ir(C2H4)2Cp(g) + 4/3 C* → Ir(s) + CCHCHCHC* + 4/3 CCHCHC* + 11/3 H2(g)", "steps": [{"step": "Ir(C2H4)2Cp(g) → Ir(C2H4)2(Cp)*", "rev-vdW-DF2": [-1.07, 0.0, 3.7, 3.6, 3.6], "r²SCAN+rVV10": [-1.4, 0.0, 3.7, 3.6, 3.6], "optB88-vdW": [-1.12, 0.0, 3.7, 3.6, 3.6], "RPBE": [0.33, 0.33, -5.7, -5.0, -4.4]}, {"step": "Ir(C2H4)2(Cp)* → Ir(cyclo[CCHCHCHCH])(C2H4)2* + H*", "note": "Its lowest proposed path had no saddle. Any further barrier is the height of a pose on that path over the lowest one.", "rev-vdW-DF2": [-2.71, 0.16, 11.9, 12.1, 12.3], "r²SCAN+rVV10": [-3.01, 0.17, 11.8, 12.1, 12.2], "optB88-vdW": [-2.52, 0.18, 11.7, 12.0, 12.1], "RPBE": [-1.62, 0.3, 10.5, 11.0, 11.3], "log10_prefactor": 13.6}, {"step": "Ir(cyclo[CCHCHCHCH])(C2H4)2* → Ir(C2H4)2* + cyclo[CCHCHCHCH]*", "rev-vdW-DF2": [0.58, 0.83, 5.3, 6.8, 7.8], "r²SCAN+rVV10": [0.5, 0.88, 4.7, 6.3, 7.4], "optB88-vdW": [0.6, 0.73, 6.3, 7.6, 8.5], "RPBE": [0.51, 0.69, 6.7, 8.0, 8.9], "bonds_at_the_saddle": "Ir–C 3.17 Å", "log10_prefactor": 14.0}, {"step": "Ir(C2H4)2* → Ir(C2H4)* + C2H4*", "rev-vdW-DF2": [-0.24, 0.26, 10.0, 10.4, 10.7], "r²SCAN+rVV10": [-0.21, 0.28, 9.7, 10.2, 10.5], "optB88-vdW": [-0.24, 0.27, 9.8, 10.3, 10.6], "RPBE": [-0.31, 0.32, 9.4, 9.9, 10.2], "bonds_at_the_saddle": "Ir–C 2.86 Å", "log10_prefactor": 12.7}, {"step": "cyclo[CCHCHCHCH]* → CHCHCHCHC*", "rev-vdW-DF2": [-0.77, 0.88, 4.1, 5.6, 6.8], "r²SCAN+rVV10": [-0.87, 0.86, 4.3, 5.9, 7.0], "optB88-vdW": [-0.73, 0.92, 3.6, 5.3, 6.5], "RPBE": [-0.75, 0.9, 3.9, 5.5, 6.7], "bonds_at_the_saddle": "C–C 2.00 Å", "log10_prefactor": 13.4}, {"step": "CHCHCHCHC* → CCHCHCHC* + H*", "rev-vdW-DF2": [-0.17, 0.52, 9.1, 9.9, 10.5], "r²SCAN+rVV10": [-0.21, 0.49, 9.4, 10.2, 10.7], "optB88-vdW": [-0.2, 0.55, 8.8, 9.7, 10.3], "RPBE": [-0.25, 0.49, 9.4, 10.1, 10.7], "bonds_at_the_saddle": "C–H 1.32 Å", "log10_prefactor": 14.4}, {"step": "Ir(C2H4)* → Ir* + C2H4*", "rev-vdW-DF2": [0.68, 1.09, 0.6, 2.5, 3.9], "r²SCAN+rVV10": [0.74, 1.11, 0.4, 2.4, 3.8], "optB88-vdW": [0.67, 1.12, 0.3, 2.3, 3.7], "RPBE": [1.04, 1.48, -3.6, -0.9, 1.0], "bonds_at_the_saddle": "Ir–C 2.36 Å", "log10_prefactor": 12.1}, {"step": "C2H4* → CH2CH* + H*", "times": "2", "rev-vdW-DF2": [-0.17, 0.28, 10.9, 11.2, 11.4], "r²SCAN+rVV10": [-0.25, 0.2, 11.7, 11.8, 12.0], "optB88-vdW": [-0.08, 0.4, 9.6, 10.1, 10.5], "RPBE": [-0.06, 0.39, 9.7, 10.2, 10.6], "bonds_at_the_saddle": "C–H 1.48 Å", "log10_prefactor": 13.6}, {"step": "CH2CH* → C2H2* + H*", "times": "2/3", "rev-vdW-DF2": [-0.35, 0.32, 10.6, 11.1, 11.4], "r²SCAN+rVV10": [-0.48, 0.21, 11.8, 12.0, 12.2], "optB88-vdW": [-0.29, 0.42, 9.5, 10.2, 10.6], "RPBE": [-0.29, 0.38, 10.0, 10.5, 10.9], "bonds_at_the_saddle": "C–H 1.37 Å", "log10_prefactor": 13.8}, {"step": "CH2CH* → CH2C* + H*", "times": "4/3", "rev-vdW-DF2": [-0.45, 0.17, 12.1, 12.3, 12.5], "r²SCAN+rVV10": [-0.6, 0.04, 13.0, 13.1, 13.1], "optB88-vdW": [-0.39, 0.26, 11.2, 11.6, 11.8], "RPBE": [-0.42, 0.19, 11.9, 12.1, 12.3], "bonds_at_the_saddle": "C–H 1.39 Å", "log10_prefactor": 13.8}, {"step": "C2H2* → 2 CH*", "times": "2/3", "rev-vdW-DF2": [-0.63, 0.63, 6.7, 7.7, 8.5], "r²SCAN+rVV10": [-0.71, 0.61, 6.9, 7.9, 8.7], "optB88-vdW": [-0.56, 0.67, 6.2, 7.4, 8.2], "RPBE": [-0.58, 0.66, 6.4, 7.5, 8.3], "bonds_at_the_saddle": "C–C 2.33 Å", "log10_prefactor": 13.3}, {"step": "CH2C* → CHC* + H*", "times": "4/3", "rev-vdW-DF2": [0.66, 1.44, -0.1, 2.3, 4.0], "r²SCAN+rVV10": [0.58, 1.46, -0.4, 2.0, 3.8], "optB88-vdW": [0.72, 1.5, -0.8, 1.7, 3.5], "RPBE": [0.75, 1.55, -1.3, 1.3, 3.1], "bonds_at_the_saddle": "C–H 1.60 Å", "log10_prefactor": 14.9}, {"step": "CHC* + CH* → CHCHC*", "times": "4/3", "rev-vdW-DF2": [0.0, 1.27, -0.5, 1.8, 3.4], "r²SCAN+rVV10": [0.08, 1.4, -1.9, 0.7, 2.5], "optB88-vdW": [-0.05, 1.25, -0.3, 2.0, 3.6], "RPBE": [-0.01, 1.27, -0.6, 1.8, 3.4], "bonds_at_the_saddle": "C–C 2.00 Å", "log10_prefactor": 13.0}, {"step": "CHCHC* + C* → CCHCHC*", "times": "4/3", "rev-vdW-DF2": [-0.53, 1.12, 1.2, 3.2, 4.7], "r²SCAN+rVV10": [-0.42, 1.27, -0.4, 1.9, 3.6], "optB88-vdW": [-0.54, 1.12, 1.2, 3.3, 4.7], "RPBE": [-0.57, 1.12, 1.2, 3.3, 4.7], "bonds_at_the_saddle": "C–C 2.13 Å", "log10_prefactor": 13.1}, {"step": "2 H* → H2*", "times": "11/3", "rev-vdW-DF2": [0.96, 1.01, 4.0, 6.0, 7.3], "r²SCAN+rVV10": [1.18, 1.19, 2.2, 4.4, 6.0], "optB88-vdW": [0.88, 0.95, 4.7, 6.5, 7.8], "RPBE": [0.77, 0.93, 4.9, 6.7, 7.9], "bonds_at_the_saddle": "H–H 0.76 Å", "log10_prefactor": 14.9}, {"step": "H2* → H2(g)", "times": "11/3", "rev-vdW-DF2": [0.05, 0.05, 11.1, 11.0, 11.0], "r²SCAN+rVV10": [0.06, 0.06, 11.0, 10.9, 10.9], "optB88-vdW": [0.06, 0.06, 11.0, 10.9, 10.9], "RPBE": [-0.02, 0.0, 11.8, 11.6, 11.5], "log10_prefactor": 11.4}, {"step": "Ir* → Ir(s)", "reaction_energy_eV": {"rev-vdW-DF2": -1.83, "r²SCAN+rVV10": -1.93, "optB88-vdW": -1.73, "RPBE": -1.72}}]}, {"dose": "HCOOH", "sum": "CCHCHCHC* + 4/3 CCHCHC* + 9 HCOOH(g) → 18 CO(g) + 71/6 H2(g) + 4/3 C*", "steps": [{"step": "HCOOH(g) → HCOOH*", "times": "9", "rev-vdW-DF2": [-0.74, 0.0, 5.1, 5.0, 5.0], "r²SCAN+rVV10": [-0.96, 0.0, 5.1, 5.0, 5.0], "optB88-vdW": [-0.75, 0.0, 5.1, 5.0, 5.0], "RPBE": [-0.06, 0.0, 1.6, 1.7, 1.7]}, {"step": "HCOOH* → HCO* + OH*", "times": "9", "rev-vdW-DF2": [0.11, 0.39, 7.9, 8.6, 9.0], "r²SCAN+rVV10": [0.0, 0.32, 8.6, 9.2, 9.6], "optB88-vdW": [0.12, 0.39, 7.9, 8.5, 9.0], "RPBE": [0.38, 0.68, 4.8, 6.0, 6.9], "bonds_at_the_saddle": "C–O 1.95 Å", "log10_prefactor": 12.0}, {"step": "HCO* → CO* + H*", "times": "17", "rev-vdW-DF2": [-1.07, 0.51, 8.8, 9.6, 10.2], "r²SCAN+rVV10": [-1.16, 0.61, 7.7, 8.8, 9.5], "optB88-vdW": [-1.07, 0.5, 8.9, 9.7, 10.3], "RPBE": [-1.24, 0.36, 10.4, 10.9, 11.3], "bonds_at_the_saddle": "C–H 1.18 Å", "log10_prefactor": 14.1}, {"step": "CO* → CO(g)", "times": "18", "rev-vdW-DF2": [2.18, 2.18, -6.5, -2.7, 0.0], "r²SCAN+rVV10": [2.43, 2.43, -9.2, -4.8, -1.8], "optB88-vdW": [2.13, 2.13, -6.0, -2.3, 0.4], "RPBE": [1.8, 1.8, -2.5, 0.7, 2.9], "log10_prefactor": 16.5}, {"step": "CCHCHCHC* + H* → CHCHCHCHC*", "rev-vdW-DF2": [0.17, 0.69, 4.9, 6.2, 7.1], "r²SCAN+rVV10": [0.21, 0.7, 4.9, 6.1, 7.0], "optB88-vdW": [0.2, 0.75, 4.3, 5.7, 6.7], "RPBE": [0.25, 0.75, 4.3, 5.7, 6.7], "bonds_at_the_saddle": "C–H 1.32 Å", "log10_prefactor": 12.3}, {"step": "CHCHCHCHC* → CHCHCHC* + CH*", "rev-vdW-DF2": [-0.05, 1.13, 2.0, 4.0, 5.5], "r²SCAN+rVV10": [-0.13, 1.17, 1.5, 3.6, 5.1], "optB88-vdW": [0.01, 1.12, 2.1, 4.1, 5.5], "RPBE": [-0.06, 1.06, 2.8, 4.7, 6.0], "bonds_at_the_saddle": "C–C 1.88 Å", "log10_prefactor": 14.0}, {"step": "CHCHCHC* → CHCHC* + CH*", "times": "7/3", "rev-vdW-DF2": [-0.22, 0.89, 4.4, 6.0, 7.1], "r²SCAN+rVV10": [-0.3, 0.92, 4.0, 5.7, 6.8], "optB88-vdW": [-0.18, 0.94, 3.8, 5.5, 6.7], "RPBE": [-0.19, 0.93, 3.9, 5.6, 6.7], "bonds_at_the_saddle": "C–C 1.95 Å", "log10_prefactor": 13.7}, {"step": "CHCHC* → CHC* + CH*", "times": "7/3", "rev-vdW-DF2": [0.0, 1.27, 0.6, 2.9, 4.5], "r²SCAN+rVV10": [-0.08, 1.32, 0.2, 2.5, 4.1], "optB88-vdW": [0.05, 1.3, 0.4, 2.7, 4.3], "RPBE": [0.01, 1.29, 0.5, 2.8, 4.4], "bonds_at_the_saddle": "C–C 2.00 Å", "log10_prefactor": 14.1}, {"step": "CHC* → CH* + C*", "times": "7/3", "rev-vdW-DF2": [-0.72, 0.72, 5.1, 6.4, 7.3], "r²SCAN+rVV10": [-0.79, 0.73, 5.1, 6.4, 7.3], "optB88-vdW": [-0.68, 0.74, 5.0, 6.3, 7.2], "RPBE": [-0.65, 0.76, 4.8, 6.1, 7.1], "bonds_at_the_saddle": "C–C 2.29 Å", "log10_prefactor": 12.8}, {"step": "CH* + OH* → CHOH*", "times": "8", "rev-vdW-DF2": [0.32, 0.92, 3.3, 5.1, 6.3], "r²SCAN+rVV10": [0.46, 1.02, 2.3, 4.2, 5.5], "optB88-vdW": [0.25, 0.87, 3.8, 5.5, 6.6], "RPBE": [0.06, 0.84, 4.1, 5.7, 6.8], "bonds_at_the_saddle": "C–O 2.06 Å", "log10_prefactor": 13.1}, {"step": "CHOH* → HCO* + H*", "times": "8", "rev-vdW-DF2": [-0.3, 0.39, 10.2, 10.6, 11.0], "r²SCAN+rVV10": [-0.4, 0.44, 9.7, 10.2, 10.6], "optB88-vdW": [-0.29, 0.4, 10.1, 10.6, 10.9], "RPBE": [-0.14, 0.45, 9.6, 10.1, 10.5], "bonds_at_the_saddle": "O–H 1.40 Å", "log10_prefactor": 14.1}, {"step": "OH* + C* → COH*", "rev-vdW-DF2": [-0.81, 0.9, 3.6, 5.3, 6.5], "r²SCAN+rVV10": [-0.68, 1.03, 2.3, 4.2, 5.5], "optB88-vdW": [-0.81, 0.89, 3.7, 5.4, 6.6], "RPBE": [-1.01, 0.8, 4.7, 6.2, 7.2], "bonds_at_the_saddle": "C–O 2.12 Å", "log10_prefactor": 13.2}, {"step": "COH* → CO* + H*", "rev-vdW-DF2": [-0.7, 1.08, 2.9, 4.6, 5.8], "r²SCAN+rVV10": [-0.79, 1.15, 2.1, 4.0, 5.3], "optB88-vdW": [-0.8, 1.11, 2.5, 4.3, 5.6], "RPBE": [-0.86, 1.13, 2.3, 4.1, 5.4], "bonds_at_the_saddle": "O–H 1.33 Å", "log10_prefactor": 14.1}, {"step": "CCHCHC* + H* → CHCHCHC*", "times": "4/3", "rev-vdW-DF2": [0.28, 0.6, 6.7, 7.8, 8.5], "r²SCAN+rVV10": [0.36, 0.63, 6.4, 7.5, 8.3], "optB88-vdW": [0.21, 0.64, 6.3, 7.4, 8.2], "RPBE": [0.22, 0.61, 6.5, 7.7, 8.4], "bonds_at_the_saddle": "C–H 1.46 Å", "log10_prefactor": 13.0}, {"step": "2 H* → H2*", "times": "71/6", "values": "as above"}, {"step": "H2* → H2(g)", "times": "71/6", "values": "as above"}]}]}, "competing_reactions": {"fastest_steps_of_each_reactant_and_ligand": {"Ir(C2H4)2(Cp)*": [{"step": "Ir(C2H4)2(Cp)* → Ir(cyclo[CCHCHCHCH])(C2H4)2* + H*", "values": "as above"}, {"step": "Ir(C2H4)2(Cp)* → Ir(C2H4)2Cp(g)", "rev-vdW-DF2": [1.07, 1.07, 7.5, 9.4, 10.7], "r²SCAN+rVV10": [1.4, 1.4, 4.0, 6.5, 8.2], "optB88-vdW": [1.12, 1.12, 6.9, 8.9, 10.3], "RPBE": [-0.33, 0.0, 13.0, 13.1, 13.1], "log10_prefactor": 18.8}, {"step": "Ir(C2H4)2(Cp)* → Ir(C2H4)2* + (Cp)*", "note": "Its top isn't a converged saddle, but is held where a learned potential's was.", "rev-vdW-DF2": [-2.73, 0.56, 8.2, 9.2, 9.9], "r²SCAN+rVV10": [-3.06, 0.61, 7.7, 8.8, 9.5], "optB88-vdW": [-2.58, 0.62, 7.6, 8.7, 9.5], "RPBE": [-1.78, 0.76, 6.1, 7.5, 8.4], "log10_prefactor": 14.1}], "HCOOH*": [{"step": "HCOOH* → HCOO* + H*", "rev-vdW-DF2": [-0.62, 0.39, 10.0, 10.5, 10.9], "r²SCAN+rVV10": [-0.78, 0.41, 9.8, 10.3, 10.7], "optB88-vdW": [-0.63, 0.37, 10.2, 10.7, 11.0], "RPBE": [-0.43, 0.43, 9.6, 10.2, 10.6], "bonds_at_the_saddle": "O–H 1.61 Å", "log10_prefactor": 14.0}, {"step": "HCOOH* → HCOOH(g)", "rev-vdW-DF2": [0.74, 0.74, 9.2, 10.4, 11.3], "r²SCAN+rVV10": [0.96, 0.96, 6.8, 8.5, 9.6], "optB88-vdW": [0.75, 0.75, 9.0, 10.3, 11.2], "RPBE": [0.06, 0.06, 13.0, 13.1, 13.1], "log10_prefactor": 16.9}, {"step": "HCOOH* → HCO* + OH*", "values": "as above"}], "C2H4*": [{"step": "C2H4* → CH2CH* + H*", "values": "as above"}, {"step": "C2H4* → C2H4(g)", "rev-vdW-DF2": [1.39, 1.39, 2.7, 5.1, 6.8], "r²SCAN+rVV10": [1.6, 1.6, 0.4, 3.2, 5.2], "optB88-vdW": [1.35, 1.35, 3.1, 5.5, 7.1], "RPBE": [0.61, 0.61, 11.0, 12.0, 12.7], "log10_prefactor": 17.3}, {"step": "C2H4* → 2 CH2*", "rev-vdW-DF2": [0.34, 1.45, -1.7, 0.9, 2.8], "r²SCAN+rVV10": [0.27, 1.45, -1.7, 0.9, 2.8], "optB88-vdW": [0.41, 1.52, -2.4, 0.4, 2.3], "RPBE": [0.42, 1.54, -2.6, 0.2, 2.1], "bonds_at_the_saddle": "C–C 2.07 Å", "log10_prefactor": 13.7}], "(Cp)*": [{"step": "(Cp)* → cyclo[CCHCHCHCH]* + H*", "rev-vdW-DF2": [0.6, 1.15, 2.8, 4.7, 6.0], "r²SCAN+rVV10": [0.56, 1.15, 2.8, 4.7, 6.0], "optB88-vdW": [0.66, 1.21, 2.1, 4.1, 5.6], "RPBE": [0.68, 1.21, 2.2, 4.2, 5.6], "bonds_at_the_saddle": "C–H 1.57 Å", "log10_prefactor": 14.8}, {"step": "(Cp)* → CHCHCHCHCH*", "rev-vdW-DF2": [0.11, 1.13, 1.6, 3.7, 5.1], "r²SCAN+rVV10": [0.09, 1.17, 1.3, 3.4, 4.8], "optB88-vdW": [0.15, 1.19, 1.0, 3.2, 4.7], "RPBE": [0.19, 1.21, 0.9, 3.0, 4.5], "bonds_at_the_saddle": "C–C 2.02 Å", "log10_prefactor": 13.6}]}, "the_precursor_alone": {"about": "One dose and purge of the precursor on the clean face at 400 °C, in rev-vdW-DF2's simulation.", "gases_given_off_less_taken_up_per_nm2": {"H2(g)": 7.0, "Ir(C2H4)2Cp(g)": -1.9, "C2H4(g)": 0.46}, "left_on_each_nm2": {"CCHCHC*": 2.9, "CCHCHCHC*": 0.77, "C*": 0.15}, "one_of_its_routes": "Ir(C2H4)2Cp(g) → Ir(s) + CCHCHCHC* + 2 C2H4(g) + H2(g)", "steps": [{"step": "Ir(C2H4)2Cp(g) → Ir(C2H4)2(Cp)*", "values": "as above"}, {"step": "Ir(C2H4)2(Cp)* → Ir(cyclo[CCHCHCHCH])(C2H4)2* + H*", "values": "as above"}, {"step": "Ir(cyclo[CCHCHCHCH])(C2H4)2* → Ir(C2H4)2* + cyclo[CCHCHCHCH]*", "values": "as above"}, {"step": "Ir(C2H4)2* → Ir(C2H4)* + C2H4*", "values": "as above"}, {"step": "cyclo[CCHCHCHCH]* → CHCHCHCHC*", "values": "as above"}, {"step": "CHCHCHCHC* → CCHCHCHC* + H*", "values": "as above"}, {"step": "Ir(C2H4)* → Ir* + C2H4*", "values": "as above"}, {"step": "C2H4* → C2H4(g)", "times": "2", "values": "as above"}, {"step": "2 H* → H2*", "values": "as above"}, {"step": "H2* → H2(g)", "values": "as above"}, {"step": "Ir* → Ir(s)", "values": "as above"}]}, "by_thermodynamics": {"about": "Each reactant's most favourable overall reaction by itself or with the film, whatever its rate, among the calculated solids and this network's gases, by rev-vdW-DF2's free energy at 300 °C.", "Ir(C2H4)2Cp": {"reaction": "Ir(C2H4)2Cp(g) → Ir(s) + 23/4 C(s) + 13/4 CH4(g)", "electronic energy, and free energy at 200, 300 and 400 °C with each gas at 1 bar, in eV": {"rev-vdW-DF2": [-5.13, -6.44, -6.68, -6.92], "r²SCAN+rVV10": [-5.27, -6.58, -6.82, -7.06], "optB88-vdW": [-5.21, -6.52, -6.77, -7.0], "RPBE": [-4.32, -5.63, -5.88, -6.11]}, "agreement": "The functionals agree on the sign at 300 °C, where they differ by up to 0.94 eV, or 14% of its mean size."}, "HCOOH": {"reaction": "HCOOH(g) → 3/4 CO2(g) + 1/4 CH4(g) + 1/2 H2O(g)", "electronic energy, and free energy at 200, 300 and 400 °C with each gas at 1 bar, in eV": {"rev-vdW-DF2": [-0.48, -0.78, -0.84, -0.9], "r²SCAN+rVV10": [-0.51, -0.81, -0.87, -0.93], "optB88-vdW": [-0.5, -0.8, -0.86, -0.92], "RPBE": [-0.62, -0.92, -0.98, -1.04]}, "agreement": "The functionals agree on the sign at 300 °C, where they differ by up to 0.14 eV, or 16% of its mean size."}}, "decomposition_in_the_gas": {"method": "Single points in Gaussian bases in our DFT code, on PBE0-D3(BJ) structures, for the single steps that a search with the learned potential OrbMol-v2 found likeliest. Saddles have transition-state theory's rates, and bonds that break without one a ceiling, from rejoining at every collision. The rates are for 10 Pa of the vapour in 100 Pa of N2, and are forward ones alone, so less is lost where the products rejoin. Surfaces, chains and routes of several steps aren't counted, and can be far faster. Against 5 measured rates of silanes' and aluminium alkyls' eliminations at high pressure, the rates were off by a mean factor of 18.1 in ωB97M-V, 19.8 in PBE0-D3(BJ) and 86.0 in r²SCAN-D4. As free-energy barriers, in ωB97M-V, 8 differences between them of over 0.2 eV (0.68 on average) were 29% off, and 100% had the right sign. So ωB97M-V missed our pass mark (tenfold, with differences under 50% off and 85% right in sign). No transition metal's rate was checked, nor the slowing at low pressure. These rates aren't in the simulation.", "Ir(C2H4)2Cp": {"fastest_at_400_°C": "Ir(C2H4)2Cp → Ir(C2H4)Cp + C2H4", "log10 of a ceiling on the calculated channels' forward rate per second at 200, 300 and 400 °C": {"ωB97M-V": [-3.6, 0.2, 2.9], "PBE0-D3(BJ)": [-4.6, -0.6, 2.2], "r²SCAN-D4": [-4.5, -0.5, 2.4], "ωB97M(2)": [-5.3, -1.1, 1.8], "CCSD(T)": [-4.0, -0.1, 2.7]}}, "HCOOH": {"fastest_at_400_°C": "HCOOH → H2O + CO", "log10 of the calculated channels' forward rate per second at 200, 300 and 400 °C": {"ωB97M-V": [-18.4, -13.1, -9.4], "PBE0-D3(BJ)": [-18.0, -12.8, -9.1], "r²SCAN-D4": [-16.7, -11.7, -8.2], "ωB97M(2)": [-18.3, -13.0, -9.3], "CCSD(T)": [-18.4, -13.1, -9.3]}}}}, "simulated_growth": {"about": "Simulated every 25 °C. Growth is the metal's atoms a nm² in the last cycle, and counts from 0.15. It's unlimited, as in chemical vapour deposition, if it's over 30 or if a dose of the precursor by itself still deposits over a quarter as much after 200 to 1,900 s of it, on the shared steps, which lack any traps or routes that this cycle's add. That deposit may then still be changing, by tenfold or more. What one reactant deposits otherwise is named at about that share, and etching is a net loss of the metal. Such rates assume an endless supply of gas. Self-limited growth needn't be saturated, since the cycle may clear the residues that stop a reactant by itself. A window is where growth is self-limited, the metal's share of the deposit is within 9 at.% of the film's, the precursor doesn't go on depositing with its residues, and no foreign solid is named. One is named only if it's favoured at the end of every dose (in unlimited growth, of the precursor's), among the elements and the incomplete set of compounds, nearly all binary, that were calculated. The face also has to hold over one atom a nm² of each of its foreign elements, even if only in whole ligands, so a solid may be favoured within a window too. Of several, the one that gains most for each of its atoms is named, though another may be more stable. Where the cycles swing, and no solid passes that test in all of them, one that passes it in over half of them is named. All four functionals put every checked deposition from a halide, a carbonyl or RuO4 too far uphill, by about half of its enthalpy's mean size, so a lack of growth, or etching, may be false even where they agree.", "doubt": "The precursor's carbon has no sink in the model's main runs, so any that stays shuts the face, and limits the growth by assumption. A lack of deposition by the precursor alone, or a window's upper end, is therefore no sign that it's stable. In the other limit, if its carbon can also become graphite with no barrier, which may be too easy, the precursor alone first goes on depositing at 400 °C in rev-vdW-DF2. Only bare C atoms and chains become graphite, so any other fragments can jam the face, and delay that by over 100 K. Whether rev-vdW-DF2 has a window rests on which adsorbates are assumed to crowd each other.", "rev-vdW-DF2": {"outcomes": {"50 to 375 °C": "no growth of Ir, with solid C favoured", "400 °C": "self-limited growth, with solid C favoured", "425 to 650 °C": "self-limited growth"}, "°C": [100, 150, 200, 250, 300, 350, 400], "Ir in a cycle": [0, 0, 0, 0, 0, 0, 1.0], "Ir from the precursor alone, with no sink for its carbon": [0, 0.0092, 0.013, 0, 0, 0, 0], "Ir from the precursor alone, if its residues can form solids, and its carbon graphite, with no barrier": [0, 0.0069, 0.0083, 0, 0, 0, 3.0], "C left in broken ligands by its first dose": [9.1, 8.0, 11, 13, 15, 16, 16], "at_375_°C_where_the_cycles_give_no_growth": {"left_on_each_nm2": {"CCHCHC*": 4.3, "O*": 0.23}}}, "r²SCAN+rVV10": {"outcomes": {"50 to 450 °C": "no growth of Ir, with solid C favoured", "475 to 500 °C": "self-limited growth, with solid C favoured", "525 to 650 °C": "self-limited growth"}, "°C": [100, 150, 200, 250, 300, 350, 400], "Ir in a cycle": [0, 0, 0, 0, 0, 0, 0], "Ir from the precursor alone, with no sink for its carbon": [0, 0, 0.0091, 0, 0, 0, 0], "Ir from the precursor alone, if its residues can form solids, and its carbon graphite, with no barrier": [0, 0.0053, 0.0053, 0, 0, 0, 0.017], "where_the_layer_swings_from_cycle_to_cycle_so_that_the_last_ones'_mean_is_given": "500 °C", "C left in broken ligands by its first dose": [9.2, 9.1, 9.8, 14, 16, 16, 16], "at_400_°C_where_the_cycles_give_no_growth": {"left_on_each_nm2": {"CCHCHC*": 4.3, "O*": 0.3}}}, "optB88-vdW": {"outcomes": {"50 to 375 °C": "no growth of Ir, with solid C favoured", "400 °C": "self-limited growth, with solid C favoured", "425 to 650 °C": "self-limited growth"}, "°C": [100, 150, 200, 250, 300, 350, 400], "Ir in a cycle": [0, 0.012, 0, 0, 0, 0, 2.0], "Ir from the precursor alone, with no sink for its carbon": [0, 0.0074, 0.0082, 0, 0, 0, 0], "Ir from the precursor alone, if its residues can form solids, and its carbon graphite, with no barrier": [0, 0.014, 0.0059, 0, 0, 0, 2.9], "C left in broken ligands by its first dose": [8.9, 5.6, 7.0, 14, 15, 15, 16], "at_375_°C_where_the_cycles_give_no_growth": {"left_on_each_nm2": {"CCHCHC*": 4.3, "O*": 0.4}, "most_limiting_step": "CHCHC* → CHC* + CH*, in the dose and purge of HCOOH. Its barrier on the bare face is 1.30 eV. Made ten times faster both ways, it raises the growth a few cycles later from 0.00032 to 0.00083, the most of 38 tried that pile up no residue. Over the last 20 of 200 more cycles the mean growth is 0.00094 with that haste, and 0.0003 without."}}, "RPBE": {"outcomes": {"50 to 650 °C": "no growth of Ir"}, "°C": [100, 150, 200, 250, 300, 350, 400], "Ir in a cycle": [0, 0, 0, 0, 0, 0, 0], "Ir from the precursor alone, with no sink for its carbon": [0, 0, 0, 0, 0, 0, 0], "Ir from the precursor alone, if its residues can form solids, and its carbon graphite, with no barrier": [0, 0, 0, 0, 0, 0, 0], "C left in broken ligands by its first dose": [0, 0, 0, 0, 0, 0, 0], "at_400_°C_where_the_cycles_give_no_growth": {"left_on_each_nm2": {}, "most_limiting_step": "Ir(C2H4)2(Cp)* → Ir(cyclo[CCHCHCHCH])(C2H4)2* + H*, in the dose and purge of Ir(C2H4)2Cp. Its barrier on the bare face is 0.30 eV. Made ten times faster both ways, it raises the growth a few cycles later from 1.5e-05 to 0.00014, the most of 34 tried that pile up no residue. Over the last 20 of 200 more cycles the mean growth is 0.00013 with that haste, and 1.5e-05 without."}}, "rev-vdW-DF2, if every adsorbate crowds every other": {"50 °C": "no growth of Ir", "75 to 350 °C": "no growth of Ir, with solid C favoured", "375 °C": "self-limited growth, with solid C favoured", "400 to 650 °C": "self-limited growth"}}, "one_simulated_cycle": {"about": "Cycle 17 of rev-vdW-DF2's simulation at 400 °C, on each nm². Only the largest amounts are given.", "doses": [{"dose": "Ir(C2H4)2Cp", "gases_given_off_less_taken_up": {"H2(g)": 3.1, "Ir(C2H4)2Cp(g)": -1.0, "C2H4(g)": 0.41}, "left_after_its_purge": {"CCHCHC*": 3.4, "CCHCHCHC*": 0.55}}, {"dose": "HCOOH", "gases_given_off_less_taken_up": {"HCOOH(g)": -220000, "H2(g)": 220000, "CO2(g)": 220000, "CO(g)": 2200, "H2O(g)": 2200}, "left_after_its_purge": {"C*": 2.4, "CCHCHC*": 1.4}}]}, "simulated_window_up_to_400_°C": {"rev-vdW-DF2": "none", "r²SCAN+rVV10": "none", "optB88-vdW": "none", "RPBE": "none", "agreement": "No functional has one.", "rev-vdW-DF2, if every adsorbate crowds every other": "400 °C", "self-limited growth, without the window's other conditions": {"rev-vdW-DF2": "400 °C", "r²SCAN+rVV10": "none", "optB88-vdW": "400 °C", "RPBE": "none"}}}